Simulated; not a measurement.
{"formula": "CaAgZn", "space_group": "Ima2", "property": "orbital make-up of the electronic states", "method": {"name": "r²SCAN, with Löwdin's projections of the states", "program": "our DFT code", "known_error": "In our tests on 61 crystals, our DFT code and VASP agreed within 0.05 eV on a centre and 1 point on a share nine times in ten, but another choice of orbitals often changes a share by 10 to 60% of itself, and typically moves a centre by 0.1 eV, or by 0.3 for an early metal's d and 0.7 for a metal's p."}, "notes": ["Our DFT code projects the states on free atoms' orbitals, made orthogonal by Löwdin's method, and our own script averages over energy, so counts and shares are approximate.", "A shell's centre is the mean energy of the middle 80% of its filled states, over all its element's atoms, and its marks are the means around their 10% and 90% points. Its count includes its share of the bonds, so a formally empty shell has one too.", "In our tests against measurement (in arXiv:1505.05245 and arXiv:2007.11150), r²SCAN put the d states of Zn and Cd 1.6 to 3.2 eV too high.", "Energies are from the Fermi level, and states are counted down to −12 eV, or −17 for Zn 3d. A shell may have gaps between its marks, so its centre is a mean and needn't be a level. Weight in a distant band can pull a mark far out, and the centre too.", "Densities of states are of both spins, and are converged to about 5%, except beside narrow peaks and in dips. Those at the Fermi level are averaged over about 0.1 eV, so beside a steep edge they take in its tail.", "The empty d shell of Ca is projected on for the shares, and not for the counts.", "The d shell of Ca is wide enough to take in part of the neighbours' states, so its weight at the Fermi level can be too high."], "caution": "Some of these results are doubtful; see the notes after them.", "values": {"filled_shells": {"Ag 4d": {"electrons_per_atom": 9.9, "centre_eV": -5.07, "lower_mark_eV": -5.8, "upper_mark_eV": -4.3}, "Zn 3d": {"electrons_per_atom": 10.0, "centre_eV": -7.36, "lower_mark_eV": -7.7, "upper_mark_eV": -7.0}}, "states_at_the_fermi_level_per_eV_per_atom": 0.53, "mean_states_per_eV_per_atom_in_ranges_from_the_fermi_level": {"−1.5 to 0 eV": 0.38, "−0.3 to 0 eV": 0.53, "0 to 0.3 eV": 0.45, "0 to 1.5 eV": 0.5}, "shares_at_the_fermi_level_percent": {"Ca 3d": 36, "Ag 4d": 2, "the rest": 62}, "states_at_the_fermi_level_per_eV_per_atom_of_its_element": {"Ca 3d": 0.57, "Ag 4d": 0.03, "Zn 3d": 0.006}}, "structure": {"cell": {"a": 4.643, "b": 7.732, "c": 7.267}, "sites": [["Ca", "4b", 0.25, 0.1986, 0], ["Ag", "4b", 0.25, 0.6011, 0.1958], ["Zn", "4b", 0.25, 0.5754, 0.8165]], "relaxed_in": "r²SCAN", "starting_structure": "a calculated one from the Open Quantum Materials Database"}, "ground_state": {"method": "r²SCAN", "program": "our DFT code", "energy_above_hull_meV_per_atom": 3, "magnetic_order": "none"}, "notes_on_the_results": {"notes": ["Within 1.5 eV of the Fermi level the density of states, per eV and atom and averaged over about 0.1 eV, is highest (0.63) at +1.35 eV. Within 1.5 eV of the Fermi level it is lowest (0.26) at −1.15 eV.", "The rest of the states lies in shells that aren't named, such as most elements' outer s, or in no orbital, as between the atoms. At the Fermi level it is so large that the named shells are a poor description. Most metals' empty p shells aren't projected on, so their neighbours' counts and shares take in part of that weight."]}, "run_times": {"this_property": ["Our DFT code, r²SCAN single point with density of states, 2 runs (6 atoms, 9×9×9 k-mesh, 17×17×17 k-mesh for the density of states): 67 to 74 s each on 16 vCPUs (Intel Xeon).", "Of these, the runs added for the analysis of the shells (methods run: r²SCAN) used 18 vCPU-minutes.", "Of these, the runs added for the analysis of the Fermi level (methods run: r²SCAN) used 20 vCPU-minutes.", "A calculation may also rest on runs that weren't added for it."]}}